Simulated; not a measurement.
{"material": "amorphous BeO on Ge", "family": "amorphous insulators on silicon, germanium and other cubic channels", "design": {"channel": "Ge", "host": "Be", "guest": null, "share": 0.5, "nitrogen": 0}, "what": "one periodic stack of amorphous BeO and Ge(001), with two interfaces", "formula": "Be93Ge88O109", "method": "A stack is periodic, with two abrupt interfaces on Ge(001), and has no native oxide, interlayer, hydrogen or fixed charge. The insulator has just enough extra anions to take the electrons of the faces' cut bonds. The insulator was melted and quenched between the faces by the learned potential PET-MAD, with every mass set to 25 u, under restraints that keep the channel whole, its back bonds free of anions, the anions apart and the film unpolarised. Then r²SCAN relaxed it for up to about eight steps at one k-point, with the channel's inner planes held, and lined up the two sides by the potentials at their atoms. The insulator's edges are medians over 6 cells of the glass alone, which PET-MAD quenched and r²SCAN relaxed. They are from PBE0 with 1/ε∞ of exact exchange, in one snapshot of PET-MAD's zero-point and 300 K vibrations. The channel's edges are HSE06's at r²SCAN's lattice, with the valence edge raised as spin–orbit coupling raises r²SCAN's. The code is our DFT code, but for the channel's lattice and spin–orbit shift and the glass's ε∞, which are VASP's.", "check_against_measurements": {"summary": "This method failed its check, against internal photoemission from one group on 12 channels and photoemission from seven groups on silicon. Between channels, a change in the insulator's conduction edge over the channel's valence edge was 0.68 eV off (root mean square), where 0.5 was allowed and predicting no change gives 0.70. A change of insulator was 0.69 eV off for electrons, against 0.64, and 0.87 for holes, against 0.92. Without silica, both were about twice as far off as predicting no change. Against internal photoemission, the conduction edges of insulators other than silica lay 0.5 eV too low on silicon, on average, and 0.5 eV too high on germanium. Barriers for holes were 0.7 eV too high on average, and Al₂O₃'s and HfO₂'s on silicon 0.9 to 2.3 eV too high. Nine of the alloy channels weren't compared, SiGe among them. The channel's gap, which the barrier for electrons subtracts, is unchecked, as are the density, the permittivity and the bonds.", "properties": {}}, "caveats": ["The potential feels no long-range field, and it sets where the ions near the interface end up, and so the interface's dipole. Melting eight pairs again in r²SCAN moved their mean barriers by up to 0.7 eV, and the standard errors leave that out.", "A stack has a gap if r²SCAN gives it over 0.3 eV at its one k-point. The others are averaged in, and the mean is unsound if they are the majority.", "By our own rule, a cell is partly crystallised if its cations' strongest Bragg peak is over half a perfect crystal's. Glassy ones have 0.15 to 0.4 of it, and some lie between.", "The hybrid's gaps of these glasses can miss those of real films by about 2 eV either way. Silica's is 9.9 eV against a measured 8.9 (Afanas'ev and Stesmans, 2000)."], "this_stack": {"electron_barrier_ev": 3.674, "hole_barrier_ev": 4.043, "r2scan_gap_at_one_k_point_ev": 0.807}, "mean_of_all_stacks": {"electron_barrier_ev": 4.062, "hole_barrier_ev": 3.655, "percent_with_a_gap": 100.0}, "partly_crystallised": false, "strongest_bragg_peak_of_the_cations": 0.142, "mean_atom_of_the_channel_faces": {"bonds_to_insulator_anions": 2.188, "bonds_to_insulator_cations": 0.188, "bonds_along_the_face": 0.0, "share_with_under_four_bonds": 0.0}, "largest_force_left_ev_angstrom": 0.083, "quench_ps": 15.3, "structure_from_learned_potential": {"lattice_angstrom": [[11.361, 0.0, 0.0], [0.0, 11.361, 0.0], [0.0, 0.0, 30.054]], "sites_fractional": [["Ge", 0.9884, 0.0018, 0.4756], ["Ge", 0.259, 0.2703, 0.47], ["Ge", 0.9678, 0.4867, 0.4782], ["Ge", 0.2902, 0.7762, 0.4696], ["Ge", 0.4886, 0.0051, 0.4666], ["Ge", 0.7538, 0.261, 0.4727], ["Ge", 0.4603, 0.4766, 0.4813], ["Ge", 0.7656, 0.776, 0.4667], ["Ge", 0.1186, 0.3822, 0.427], ["Ge", 0.3746, 0.14, 0.4219], ["Ge", 0.1286, 0.8813, 0.4301], ["Ge", 0.3817, 0.6213, 0.4243], ["Ge", 0.6131, 0.3826, 0.4277], ["Ge", 0.8769, 0.1333, 0.4255], ["Ge", 0.6262, 0.8877, 0.4222], ["Ge", 0.8752, 0.6254, 0.4256], ["Ge", 0.0017, 0.2545, 0.3785], ["Ge", 0.2493, 0.0039, 0.3794], ["Ge", 0.0051, 0.7533, 0.3805], ["Ge", 0.2469, 0.5041, 0.379], ["Ge", 0.5054, 0.2551, 0.3768], ["Ge", 0.7563, 0.007, 0.3774], ["Ge", 0.5032, 0.7513, 0.3781], ["Ge", 0.7468, 0.4993, 0.3791], ["Ge", 0.125, 0.125, 0.3308], ["Ge", 0.375, 0.375, 0.3308], ["Ge", 0.125, 0.625, 0.3308], ["Ge", 0.375, 0.875, 0.3308], ["Ge", 0.625, 0.125, 0.3308], ["Ge", 0.875, 0.375, 0.3308], ["Ge", 0.625, 0.625, 0.3308], ["Ge", 0.875, 0.875, 0.3308], ["Ge", 0.0, 0.0, 0.2835], ["Ge", 0.25, 0.25, 0.2835], ["Ge", 0.0, 0.5, 0.2835], ["Ge", 0.25, 0.75, 0.2835], ["Ge", 0.5, 0.0, 0.2835], ["Ge", 0.75, 0.25, 0.2835], ["Ge", 0.5, 0.5, 0.2835], ["Ge", 0.75, 0.75, 0.2835], ["Ge", 0.125, 0.375, 0.2363], ["Ge", 0.375, 0.125, 0.2363], ["Ge", 0.125, 0.875, 0.2363], ["Ge", 0.375, 0.625, 0.2363], ["Ge", 0.625, 0.375, 0.2363], ["Ge", 0.875, 0.125, 0.2363], ["Ge", 0.625, 0.875, 0.2363], ["Ge", 0.875, 0.625, 0.2363], ["Ge", 0.0, 0.25, 0.189], ["Ge", 0.25, 0.0, 0.189], ["Ge", 0.0, 0.75, 0.189], ["Ge", 0.25, 0.5, 0.189], ["Ge", 0.5, 0.25, 0.189], ["Ge", 0.75, 0.0, 0.189], ["Ge", 0.5, 0.75, 0.189], ["Ge", 0.75, 0.5, 0.189], ["Ge", 0.125, 0.125, 0.1418], ["Ge", 0.375, 0.375, 0.1418], ["Ge", 0.125, 0.625, 0.1418], ["Ge", 0.375, 0.875, 0.1418], ["Ge", 0.625, 0.125, 0.1418], ["Ge", 0.875, 0.375, 0.1418], ["Ge", 0.625, 0.625, 0.1418], ["Ge", 0.875, 0.875, 0.1418], ["Ge", 0.0018, 0.9912, 0.0898], ["Ge", 0.257, 0.2439, 0.0981], ["Ge", 0.9979, 0.5042, 0.0946], ["Ge", 0.2508, 0.7476, 0.0896], ["Ge", 0.506, 0.9906, 0.095], ["Ge", 0.7557, 0.2474, 0.0948], ["Ge", 0.5009, 0.5004, 0.0962], ["Ge", 0.7559, 0.7471, 0.092], ["Ge", 0.1393, 0.3777, 0.0554], ["Ge", 0.3764, 0.113, 0.0524], ["Ge", 0.1246, 0.863, 0.0349], ["Ge", 0.3898, 0.6245, 0.0447], ["Ge", 0.63, 0.3773, 0.0516], ["Ge", 0.8765, 0.1252, 0.0447], ["Ge", 0.626, 0.8746, 0.0432], ["Ge", 0.9078, 0.6481, 0.0433], ["Ge", 0.0472, 0.2317, 0.0103], ["Ge", 0.2489, 0.0186, 0.9959], ["Ge", 0.0952, 0.7213, 0.9685], ["Ge", 0.2877, 0.4606, 0.0062], ["Ge", 0.5049, 0.2399, 0.0109], ["Ge", 0.7168, 0.0359, 0.9969], ["Ge", 0.5327, 0.7226, 0.99], ["Ge", 0.759, 0.5159, 0.0117], ["Be", 0.1572, 0.7829, 0.7278], ["O", 0.7143, 0.4891, 0.7364], ["Be", 0.4491, 0.5454, 0.794], ["Be", 0.2315, 0.2668, 0.726], ["O", 0.0703, 0.504, 0.7948], ["O", 0.4324, 0.041, 0.5972], ["O", 0.96, 0.2765, 0.8723], ["Be", 0.054, 0.2222, 0.7857], ["Be", 0.9235, 0.903, 0.6312], ["Be", 0.0041, 0.5213, 0.6722], ["Be", 0.0947, 0.797, 0.6382], ["Be", 0.2152, 0.5203, 0.7112], ["Be", 0.4474, 0.8504, 0.7055], ["O", 0.7013, 0.5192, 0.8228], ["O", 0.5486, 0.3816, 0.5178], ["O", 0.2267, 0.098, 0.8632], ["O", 0.8578, 0.1299, 0.5973], ["Be", 0.5759, 0.4958, 0.5486], ["O", 0.9091, 0.608, 0.8608], ["O", 0.3535, 0.6247, 0.5942], ["O", 0.7353, 0.7626, 0.5257], ["Be", 0.4308, 0.6539, 0.6797], ["Be", 0.4485, 0.724, 0.6182], ["O", 0.3959, 0.7822, 0.6626], ["Be", 0.9247, 0.7002, 0.8991], ["O", 0.2419, 0.9805, 0.5537], ["O", 0.0258, 0.997, 0.6176], ["O", 0.0014, 0.0772, 0.9013], ["O", 0.6958, 0.0631, 0.7412], ["O", 0.9458, 0.3187, 0.7671], ["O", 0.3805, 0.3292, 0.9869], ["O", 0.8536, 0.9193, 0.5809], ["Be", 0.8132, 0.2345, 0.5702], ["O", 0.7903, 0.8715, 0.7375], ["O", 0.6649, 0.6274, 0.9863], ["Be", 0.0378, 0.5758, 0.8459], ["O", 0.4602, 0.4288, 0.7682], ["Be", 0.4957, 0.9547, 0.8253], ["O", 0.136, 0.5024, 0.6685], ["Be", 0.3179, 0.9027, 0.763], ["O", 0.5235, 0.3885, 0.6862], ["Be", 0.0338, 0.1403, 0.7136], ["O", 0.0908, 0.4818, 0.8818], ["O", 0.0526, 0.753, 0.9112], ["Be", 0.7475, 0.8626, 0.9177], ["Be", 0.2177, 0.66, 0.582], ["Be", 0.7173, 0.3755, 0.8292], ["Be", 0.3204, 0.6599, 0.7505], ["O", 0.5947, 0.72, 0.8564], ["Be", 0.124, 0.0958, 0.6336], ["O", 0.7789, 0.7303, 0.8031], ["Be", 0.675, 0.3945, 0.6985], ["Be", 0.4455, 0.4568, 0.7195], ["Be", 0.9821, 0.4468, 0.7577], ["Be", 0.5135, 0.1724, 0.8549], ["Be", 0.7038, 0.0308, 0.8535], ["Be", 0.1599, 0.7599, 0.8728], ["O", 0.7186, 0.9024, 0.8673], ["Be", 0.8039, 0.6207, 0.8306], ["O", 0.3209, 0.0232, 0.9426], ["O", 0.9235, 0.5395, 0.6276], ["Be", 0.5588, 0.4643, 0.6422], ["O", 0.7946, 0.4321, 0.9599], ["O", 0.9408, 0.0566, 0.7345], ["Be", 0.7703, 0.0105, 0.6106], ["Be", 0.4772, 0.2363, 0.6998], ["Be", 0.653, 0.9295, 0.75], ["O", 0.157, 0.902, 0.8535], ["O", 0.8469, 0.3826, 0.4919], ["O", 0.5739, 0.2078, 0.5801], ["Be", 0.3216, 0.6759, 0.9325], ["Be", 0.1616, 0.094, 0.5428], ["Be", 0.6419, 0.1578, 0.7814], ["O", 0.506, 0.4407, 0.5937], ["O", 0.107, 0.6981, 0.8279], ["O", 0.1695, 0.7818, 0.5959], ["Be", 0.2897, 0.0437, 0.598], ["O", 0.7693, 0.6735, 0.6871], ["O", 0.0541, 0.5721, 0.968], ["Be", 0.81, 0.2922, 0.7542], ["O", 0.6101, 0.7959, 0.9386], ["O", 0.0184, 0.1047, 0.8143], ["Be", 0.6984, 0.6749, 0.9349], ["O", 0.1612, 0.8259, 0.6808], ["Be", 0.0576, 0.3668, 0.8592], ["Be", 0.3766, 0.4869, 0.5961], ["O", 0.19, 0.1635, 0.5914], ["O", 0.5321, 0.0661, 0.5185], ["O", 0.1475, 0.3056, 0.8233], ["Be", 0.5277, 0.7668, 0.7661], ["O", 0.4836, 0.8007, 0.5772], ["O", 0.3621, 0.5654, 0.7083], ["Be", 0.6523, 0.551, 0.7742], ["Be", 0.1039, 0.0264, 0.8697], ["O", 0.9388, 0.537, 0.5349], ["Be", 0.4346, 0.0042, 0.9107], ["Be", 0.813, 0.4477, 0.6203], ["O", 0.9385, 0.5218, 0.7171], ["Be", 0.8773, 0.3261, 0.9571], ["O", 0.2513, 0.4712, 0.948], ["O", 0.7026, 0.4712, 0.649], ["O", 0.2844, 0.6895, 0.8836], ["O", 0.1318, 0.1881, 0.7442], ["Be", 0.3233, 0.0791, 0.6894], ["O", 0.2504, 0.7312, 0.9693], ["Be", 0.9805, 0.0095, 0.7797], ["Be", 0.6523, 0.1683, 0.7082], ["Be", 0.6772, 0.6216, 0.6477], ["Be", 0.8234, 0.8605, 0.5388], ["O", 0.8144, 0.7398, 0.9233], ["O", 0.5943, 0.0846, 0.8277], ["O", 0.6046, 0.1426, 0.9798], ["O", 0.4034, 0.8803, 0.4797], ["O", 0.5357, 0.6177, 0.6495], ["Be", 0.8146, 0.4526, 0.5406], ["Be", 0.3477, 0.6187, 0.8486], ["Be", 0.3148, 0.1429, 0.9077], ["O", 0.0205, 0.0431, 0.5307], ["O", 0.1745, 0.1773, 0.5013], ["O", 0.6412, 0.0091, 0.5931], ["O", 0.8281, 0.3636, 0.581], ["O", 0.7299, 0.3508, 0.8794], ["Be", 0.0968, 0.8374, 0.8081], ["O", 0.6446, 0.5539, 0.9086], ["O", 0.0149, 0.3126, 0.9587], ["O", 0.7059, 0.5352, 0.5457], ["Be", 0.5533, 0.1153, 0.6207], ["Be", 0.723, 0.6611, 0.5605], ["O", 0.4645, 0.4076, 0.9152], ["O", 0.3107, 0.5985, 0.7992], ["Be", 0.9493, 0.0257, 0.5746], ["Be", 0.5131, 0.5292, 0.9252], ["O", 0.3195, 0.4091, 0.4886], ["O", 0.8066, 0.1145, 0.8661], ["Be", 0.9317, 0.098, 0.6425], ["O", 0.8322, 0.9943, 0.6602], ["Be", 0.4982, 0.3093, 0.7834], ["Be", 0.8562, 0.8217, 0.7797], ["O", 0.5878, 0.8348, 0.7144], ["O", 0.3377, 0.2107, 0.7008], ["O", 0.5379, 0.2153, 0.7502], ["Be", 0.4985, 0.3175, 0.5625], ["Be", 0.5191, 0.933, 0.5846], ["O", 0.4848, 0.5925, 0.523], ["Be", 0.6767, 0.8059, 0.8299], ["O", 0.7494, 0.183, 0.5253], ["Be", 0.228, 0.8513, 0.5594], ["O", 0.7255, 0.2741, 0.7955], ["O", 0.5581, 0.1515, 0.6699], ["Be", 0.2214, 0.2345, 0.8584], ["Be", 0.6394, 0.1165, 0.5492], ["O", 0.3572, 0.9597, 0.7124], ["Be", 0.4141, 0.6963, 0.5487], ["Be", 0.2735, 0.2725, 0.585], ["O", 0.2806, 0.7411, 0.5282], ["Be", 0.8244, 0.0019, 0.7158], ["O", 0.1404, 0.1291, 0.9833], ["Be", 0.4678, 0.4006, 0.865], ["Be", 0.716, 0.7861, 0.7083], ["Be", 0.8095, 0.5617, 0.7142], ["O", 0.2198, 0.4003, 0.7413], ["O", 0.0333, 0.1682, 0.6644], ["O", 0.4664, 0.5338, 0.8481], ["Be", 0.8555, 0.0728, 0.9171], ["O", 0.2793, 0.3969, 0.607], ["O", 0.2703, 0.2742, 0.9031], ["Be", 0.6012, 0.5872, 0.857], ["O", 0.7435, 0.2757, 0.708], ["O", 0.3776, 0.2465, 0.5542], ["O", 0.4497, 0.1308, 0.8956], ["O", 0.4742, 0.9113, 0.8783], ["Be", 0.8112, 0.2465, 0.8858], ["O", 0.8735, 0.8888, 0.4901], ["O", 0.1821, 0.8648, 0.7672], ["Be", 0.1787, 0.4759, 0.6216], ["O", 0.4897, 0.295, 0.8349], ["O", 0.4502, 0.6372, 0.9454], ["O", 0.3935, 0.7786, 0.7503], ["O", 0.8442, 0.2066, 0.9367], ["Be", 0.5536, 0.8099, 0.8907], ["O", 0.7822, 0.9821, 0.9456], ["O", 0.1792, 0.6486, 0.7386], ["Be", 0.9995, 0.5498, 0.5811], ["Be", 0.4524, 0.1348, 0.5576], ["Be", 0.2668, 0.9809, 0.8379], ["Be", 0.3413, 0.3627, 0.9329], ["Be", 0.9437, 0.139, 0.8539], ["Be", 0.161, 0.6194, 0.79], ["Be", 0.1193, 0.4968, 0.9323], ["O", 0.5462, 0.6322, 0.7721], ["Be", 0.7222, 0.4435, 0.9153], ["Be", 0.1677, 0.4057, 0.7879], ["Be", 0.8585, 0.685, 0.6387], ["O", 0.3671, 0.9691, 0.8055], ["O", 0.9676, 0.8808, 0.7952], ["O", 0.9594, 0.7745, 0.6407], ["O", 0.7447, 0.6873, 0.6089], ["O", 0.5877, 0.8754, 0.7942], ["Be", 0.274, 0.8974, 0.6725], ["O", 0.1304, 0.5555, 0.5839], ["O", 0.2482, 0.0243, 0.6491], ["Be", 0.9908, 0.2136, 0.9199]]}, "structure_after_r2scan": {"lattice_angstrom": [[11.361, 0.0, 0.0], [0.0, 11.361, 0.0], [0.0, 0.0, 30.054]], "sites_fractional": [["Ge", 0.9819, 0.9973, 0.4745], ["Ge", 0.2534, 0.2657, 0.4693], ["Ge", 0.9657, 0.4885, 0.4769], ["Ge", 0.289, 0.7757, 0.4693], ["Ge", 0.484, 0.0012, 0.4648], ["Ge", 0.7582, 0.2647, 0.4675], ["Ge", 0.4599, 0.4668, 0.4807], ["Ge", 0.7616, 0.7734, 0.4649], ["Ge", 0.1172, 0.381, 0.427], ["Ge", 0.3711, 0.1384, 0.4216], ["Ge", 0.127, 0.8811, 0.4309], ["Ge", 0.3805, 0.6185, 0.4261], ["Ge", 0.6096, 0.3804, 0.4271], ["Ge", 0.8783, 0.1306, 0.4239], ["Ge", 0.623, 0.8857, 0.4217], ["Ge", 0.8741, 0.6262, 0.4246], ["Ge", 0.0017, 0.2546, 0.3772], ["Ge", 0.2478, 0.0023, 0.3787], ["Ge", 0.005, 0.7538, 0.3797], ["Ge", 0.2464, 0.504, 0.3788], ["Ge", 0.5033, 0.2525, 0.3759], ["Ge", 0.7544, 0.0047, 0.3765], ["Ge", 0.4996, 0.7481, 0.3779], ["Ge", 0.7451, 0.4975, 0.3787], ["Ge", 0.125, 0.125, 0.3308], ["Ge", 0.375, 0.375, 0.3308], ["Ge", 0.125, 0.625, 0.3308], ["Ge", 0.375, 0.875, 0.3308], ["Ge", 0.625, 0.125, 0.3308], ["Ge", 0.875, 0.375, 0.3308], ["Ge", 0.625, 0.625, 0.3308], ["Ge", 0.875, 0.875, 0.3308], ["Ge", 0.0, 0.0, 0.2835], ["Ge", 0.25, 0.25, 0.2835], ["Ge", 0.0, 0.5, 0.2835], ["Ge", 0.25, 0.75, 0.2835], ["Ge", 0.5, 0.0, 0.2835], ["Ge", 0.75, 0.25, 0.2835], ["Ge", 0.5, 0.5, 0.2835], ["Ge", 0.75, 0.75, 0.2835], ["Ge", 0.125, 0.375, 0.2363], ["Ge", 0.375, 0.125, 0.2363], ["Ge", 0.125, 0.875, 0.2363], ["Ge", 0.375, 0.625, 0.2363], ["Ge", 0.625, 0.375, 0.2363], ["Ge", 0.875, 0.125, 0.2363], ["Ge", 0.625, 0.875, 0.2363], ["Ge", 0.875, 0.625, 0.2363], ["Ge", 0.0, 0.25, 0.189], ["Ge", 0.25, 0.0, 0.189], ["Ge", 0.0, 0.75, 0.189], ["Ge", 0.25, 0.5, 0.189], ["Ge", 0.5, 0.25, 0.189], ["Ge", 0.75, 0.0, 0.189], ["Ge", 0.5, 0.75, 0.189], ["Ge", 0.75, 0.5, 0.189], ["Ge", 0.125, 0.125, 0.1418], ["Ge", 0.375, 0.375, 0.1418], ["Ge", 0.125, 0.625, 0.1418], ["Ge", 0.375, 0.875, 0.1418], ["Ge", 0.625, 0.125, 0.1418], ["Ge", 0.875, 0.375, 0.1418], ["Ge", 0.625, 0.625, 0.1418], ["Ge", 0.875, 0.875, 0.1418], ["Ge", 0.0004, 0.9912, 0.0901], ["Ge", 0.2558, 0.2441, 0.0985], ["Ge", 0.9963, 0.5057, 0.0948], ["Ge", 0.2498, 0.7471, 0.0902], ["Ge", 0.5055, 0.9902, 0.0956], ["Ge", 0.7544, 0.2478, 0.0953], ["Ge", 0.4999, 0.5012, 0.0964], ["Ge", 0.7558, 0.7453, 0.092], ["Ge", 0.1356, 0.3771, 0.0559], ["Ge", 0.3758, 0.1134, 0.0532], ["Ge", 0.1232, 0.8618, 0.0358], ["Ge", 0.385, 0.6221, 0.0444], ["Ge", 0.6279, 0.377, 0.0518], ["Ge", 0.8739, 0.1252, 0.0448], ["Ge", 0.6248, 0.8729, 0.0437], ["Ge", 0.9057, 0.6466, 0.0417], ["Ge", 0.0443, 0.2313, 0.011], ["Ge", 0.2463, 0.018, 0.9983], ["Ge", 0.0907, 0.7186, 0.97], ["Ge", 0.2843, 0.4564, 0.0069], ["Ge", 0.5035, 0.2388, 0.0124], ["Ge", 0.7143, 0.0342, 0.9981], ["Ge", 0.5294, 0.7212, 0.9907], ["Ge", 0.7559, 0.5143, 0.0122], ["Be", 0.1483, 0.776, 0.7285], ["O", 0.7095, 0.4827, 0.7367], ["Be", 0.4427, 0.5405, 0.7948], ["Be", 0.221, 0.2605, 0.7252], ["O", 0.0632, 0.4981, 0.7952], ["O", 0.4215, 0.0278, 0.5957], ["O", 0.9559, 0.271, 0.8729], ["Be", 0.0343, 0.2184, 0.7826], ["Be", 0.9167, 0.8963, 0.6284], ["Be", 0.9977, 0.5185, 0.6716], ["Be", 0.0882, 0.7861, 0.6378], ["Be", 0.2081, 0.5139, 0.7114], ["Be", 0.4387, 0.8437, 0.7051], ["O", 0.6939, 0.5144, 0.8232], ["O", 0.5455, 0.3686, 0.5192], ["O", 0.2204, 0.0917, 0.8647], ["O", 0.8439, 0.1239, 0.5963], ["Be", 0.5713, 0.4849, 0.5488], ["O", 0.9013, 0.6037, 0.8614], ["O", 0.3458, 0.6123, 0.5945], ["O", 0.73, 0.7553, 0.5237], ["Be", 0.4234, 0.6465, 0.6799], ["Be", 0.4408, 0.7117, 0.6182], ["O", 0.3864, 0.7738, 0.6625], ["Be", 0.9183, 0.6958, 0.8998], ["O", 0.228, 0.9695, 0.5525], ["O", 0.0152, 0.9915, 0.6145], ["O", 0.9976, 0.0716, 0.9024], ["O", 0.6853, 0.0582, 0.7415], ["O", 0.9331, 0.3179, 0.7673], ["O", 0.3755, 0.3249, 0.9883], ["O", 0.8404, 0.9142, 0.5796], ["Be", 0.8062, 0.2309, 0.5691], ["O", 0.7829, 0.8649, 0.7372], ["O", 0.6599, 0.6242, 0.9869], ["Be", 0.0299, 0.5709, 0.8468], ["O", 0.4541, 0.424, 0.7693], ["Be", 0.4877, 0.9492, 0.8255], ["O", 0.1296, 0.4982, 0.6684], ["Be", 0.3099, 0.8968, 0.7629], ["O", 0.5209, 0.3892, 0.687], ["Be", 0.0256, 0.1319, 0.7116], ["O", 0.0828, 0.4777, 0.883], ["O", 0.0461, 0.7472, 0.9124], ["Be", 0.7414, 0.8593, 0.9183], ["Be", 0.2121, 0.6484, 0.5824], ["Be", 0.7093, 0.3705, 0.8296], ["Be", 0.3139, 0.654, 0.7508], ["O", 0.5884, 0.7153, 0.8573], ["Be", 0.1139, 0.0866, 0.6313], ["O", 0.7719, 0.7263, 0.8038], ["Be", 0.6655, 0.3885, 0.6985], ["Be", 0.4407, 0.4508, 0.7203], ["Be", 0.9732, 0.4448, 0.7575], ["Be", 0.5058, 0.1671, 0.8562], ["Be", 0.6974, 0.0272, 0.8537], ["Be", 0.1534, 0.753, 0.8738], ["O", 0.7103, 0.8986, 0.868], ["Be", 0.7966, 0.616, 0.8309], ["O", 0.3137, 0.0176, 0.9441], ["O", 0.9175, 0.5352, 0.627], ["Be", 0.5538, 0.4585, 0.6426], ["O", 0.7894, 0.4281, 0.9603], ["O", 0.9361, 0.0459, 0.733], ["Be", 0.7549, 0.9954, 0.6123], ["Be", 0.4644, 0.2105, 0.7043], ["Be", 0.6447, 0.9252, 0.7498], ["O", 0.1512, 0.8956, 0.8554], ["O", 0.8453, 0.3852, 0.4894], ["O", 0.5751, 0.1923, 0.5806], ["Be", 0.3178, 0.6761, 0.9331], ["Be", 0.1524, 0.0864, 0.5416], ["Be", 0.6283, 0.1524, 0.781], ["O", 0.5008, 0.4303, 0.5947], ["O", 0.0999, 0.6927, 0.8287], ["O", 0.1652, 0.7708, 0.5961], ["Be", 0.2799, 0.032, 0.5962], ["O", 0.7605, 0.6685, 0.6862], ["O", 0.0524, 0.5685, 0.9698], ["Be", 0.7973, 0.2902, 0.7544], ["O", 0.6043, 0.7931, 0.9392], ["O", 0.0024, 0.1056, 0.8116], ["Be", 0.6917, 0.6715, 0.9354], ["O", 0.1519, 0.8153, 0.681], ["Be", 0.0533, 0.362, 0.8596], ["Be", 0.3707, 0.4753, 0.5964], ["O", 0.1831, 0.1545, 0.5904], ["O", 0.5301, 0.0688, 0.5157], ["O", 0.1452, 0.3031, 0.8247], ["Be", 0.521, 0.7614, 0.7658], ["O", 0.4766, 0.7869, 0.5776], ["O", 0.3557, 0.5593, 0.7092], ["Be", 0.6453, 0.5441, 0.7741], ["Be", 0.1052, 0.0151, 0.8771], ["O", 0.9344, 0.5357, 0.534], ["Be", 0.4273, 0.9973, 0.9118], ["Be", 0.807, 0.4435, 0.619], ["O", 0.9319, 0.5192, 0.7165], ["Be", 0.8722, 0.3219, 0.9581], ["O", 0.2451, 0.4646, 0.9492], ["O", 0.6981, 0.4669, 0.6485], ["O", 0.2773, 0.684, 0.8845], ["O", 0.1181, 0.1859, 0.7428], ["Be", 0.3081, 0.0684, 0.6879], ["O", 0.2456, 0.7309, 0.9698], ["Be", 0.9719, 0.0046, 0.7794], ["Be", 0.6531, 0.1573, 0.7052], ["Be", 0.6704, 0.6166, 0.6466], ["Be", 0.8139, 0.8558, 0.5372], ["O", 0.8081, 0.7362, 0.924], ["O", 0.5863, 0.0797, 0.8288], ["O", 0.6016, 0.1396, 0.9815], ["O", 0.4016, 0.8784, 0.482], ["O", 0.5285, 0.6123, 0.6493], ["Be", 0.8117, 0.4489, 0.5389], ["Be", 0.3414, 0.6142, 0.8494], ["Be", 0.3107, 0.1379, 0.9092], ["O", 0.0087, 0.0439, 0.5295], ["O", 0.1718, 0.1701, 0.5008], ["O", 0.6233, 0.9791, 0.6082], ["O", 0.8248, 0.3597, 0.5797], ["O", 0.7246, 0.3466, 0.8798], ["Be", 0.0884, 0.8324, 0.8088], ["O", 0.6387, 0.5499, 0.9093], ["O", 0.0103, 0.3083, 0.9591], ["O", 0.7007, 0.5276, 0.5451], ["Be", 0.5517, 0.0965, 0.6225], ["Be", 0.7152, 0.6549, 0.5588], ["O", 0.4582, 0.4047, 0.9167], ["O", 0.3046, 0.5945, 0.8001], ["Be", 0.9348, 0.0228, 0.5726], ["Be", 0.507, 0.5267, 0.9263], ["O", 0.319, 0.3997, 0.4896], ["O", 0.8014, 0.1094, 0.8672], ["Be", 0.9218, 0.0907, 0.6404], ["O", 0.8279, 0.986, 0.6597], ["Be", 0.483, 0.3028, 0.7855], ["Be", 0.8487, 0.8166, 0.7798], ["O", 0.5792, 0.8291, 0.7144], ["O", 0.3252, 0.1988, 0.7004], ["O", 0.5171, 0.205, 0.7537], ["Be", 0.4952, 0.3072, 0.5644], ["Be", 0.5105, 0.9164, 0.5903], ["O", 0.4807, 0.5809, 0.5239], ["Be", 0.6692, 0.8011, 0.8301], ["O", 0.747, 0.191, 0.5211], ["Be", 0.2205, 0.8398, 0.5583], ["O", 0.7125, 0.2705, 0.7953], ["O", 0.5491, 0.1425, 0.6714], ["Be", 0.217, 0.2295, 0.859], ["Be", 0.6271, 0.1468, 0.5367], ["O", 0.3466, 0.9519, 0.7116], ["Be", 0.4088, 0.6852, 0.5484], ["Be", 0.2692, 0.262, 0.5858], ["O", 0.2766, 0.733, 0.5274], ["Be", 0.8228, 0.9896, 0.7139], ["O", 0.1372, 0.1269, 0.9852], ["Be", 0.459, 0.396, 0.8666], ["Be", 0.7075, 0.7809, 0.7074], ["Be", 0.8015, 0.5562, 0.7128], ["O", 0.2122, 0.3938, 0.7413], ["O", 0.0243, 0.1594, 0.6625], ["O", 0.4595, 0.529, 0.8492], ["Be", 0.8489, 0.0686, 0.9178], ["O", 0.2728, 0.3864, 0.6081], ["O", 0.2654, 0.2683, 0.9043], ["Be", 0.5946, 0.5825, 0.8575], ["O", 0.7342, 0.269, 0.7079], ["O", 0.3764, 0.2357, 0.557], ["O", 0.4449, 0.1243, 0.8976], ["O", 0.4646, 0.905, 0.8787], ["Be", 0.8062, 0.2424, 0.8863], ["O", 0.8663, 0.8865, 0.4893], ["O", 0.1739, 0.8587, 0.7679], ["Be", 0.1721, 0.4664, 0.6217], ["O", 0.4763, 0.2893, 0.8369], ["O", 0.4447, 0.6348, 0.9462], ["O", 0.3863, 0.7729, 0.7505], ["O", 0.8393, 0.2027, 0.9374], ["Be", 0.5478, 0.8064, 0.8911], ["O", 0.7772, 0.9779, 0.9464], ["O", 0.1722, 0.6423, 0.7396], ["Be", 0.9936, 0.5432, 0.5805], ["Be", 0.4494, 0.1216, 0.5588], ["Be", 0.2585, 0.9761, 0.8377], ["Be", 0.3353, 0.3579, 0.9342], ["Be", 0.9393, 0.1336, 0.8539], ["Be", 0.1545, 0.6135, 0.7909], ["Be", 0.1143, 0.4927, 0.9333], ["O", 0.5401, 0.627, 0.7728], ["Be", 0.7177, 0.4403, 0.9156], ["Be", 0.1609, 0.3991, 0.788], ["Be", 0.8517, 0.6788, 0.6366], ["O", 0.359, 0.9639, 0.8055], ["O", 0.9593, 0.8766, 0.7963], ["O", 0.9524, 0.7685, 0.6386], ["O", 0.7376, 0.6808, 0.6074], ["O", 0.5804, 0.8702, 0.7944], ["Be", 0.2652, 0.8853, 0.6713], ["O", 0.1245, 0.5448, 0.5837], ["O", 0.2367, 0.012, 0.6475], ["Be", 0.9851, 0.2096, 0.9204]]}, "definitions": "The barrier for holes is the channel's valence edge less the insulator's, and that for electrons is the insulator's conduction edge less the channel's. By our own rule, the glass's valence edge passes over one filled level for every 20 anions, which in oxides usually puts it 0.2 to 0.7 eV under the highest, and with nitrogen can put it further. Its conduction edge passes over up to as many empty levels that are spread over fewer than ten atoms.", "run_times": ["r²SCAN and HSE06 on the channel's crystal in our DFT code (8 atoms): 44 s on 16 vCPUs (Intel Xeon).", "melt, quench and vibrations of the glass with PET-MAD, 6 runs (152 atoms): 3,662 to 5,825 s each on 4 vCPUs (AMD EPYC).", "r²SCAN relaxation of the glass in our DFT code, 6 runs (152 atoms): 61 to 230 s each on 16 vCPUs (AMD EPYC, Intel Xeon).", "levels of the glass in our DFT code, once with HSE06 and twice with dielectric-dependent PBE0, 6 runs (152 atoms): 126 to 235 s each on 16 vCPUs (AMD EPYC, Intel Xeon).", "melt and quench of the insulator on the channel with PET-MAD, 10 runs (290 atoms): 648 to 2,577 s each on 16 vCPUs (AMD EPYC, Intel Xeon).", "r²SCAN relaxation of the stack in our DFT code, 10 runs (290 atoms): 181 to 638 s each on 16 vCPUs (AMD EPYC, Intel Xeon)."]}